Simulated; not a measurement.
{"title": "A matched pair for the selective deposition of HfO₂: HfCl₄, with HCOOH as the inhibitor, on W(110) and on SiO₂", "precursor": "HfCl₄ [hafnium tetrachloride]", "inhibitor": "HCOOH [formic acid]", "co-reactant": "H₂O [water]", "series": ["Selective deposition: HfCl₄ [hafnium tetrachloride], after each inhibitor, on two surfaces. The first is bare W(110), and the second is amorphous SiO₂ with 4.1 OH per nm²"], "method": "Plane-wave PAW DFT, on periodic slabs. Learned potentials quenched any glass and proposed the poses and paths, and r²SCAN+rVV10 refined the lowest, so it gives the structures, bond lengths and charges. The other functionals' energies are single points on those structures, with hybrids only where the slab has a gap. A lower pose or path may exist, and only a few sorts of first reaction were searched. On a layer those were up to three sorts at what is left of the surface, and one attack on the inhibitor.", "known_errors": "Such calculations failed our test of whether they predict a measured selectivity. A kinetic rule, which we fixed beforehand, turned their energies into a call of growth on one surface, on the other, or with no selectivity. It was right for 22 of 50 published cases (44%), where always saying “no selectivity” is right for 25. Of the 25 selective cases it got 6 and had 3 backwards, and it called 9 of the other 25 selective. Where all the functionals agreed it was right for 19 of 38. On 24 further cases it got 11, as does that same guess. This tests the slabs, the energies and that rule together, and says nothing of any one energy's accuracy. The simpler comparisons of rates that are given here weren't tested themselves, and neither they nor the methods' agreement should be read as a forecast of whether or where a film grows. Each surface is one small, ideal patch, which is taken to stay as it is. A rate is that of the most reactive site that was found, however scarce, so a face with few such sites can seem as reactive as one with many. Steps, grain boundaries, dirt, later reactions, the precursor's decomposition in the gas and the growth of nuclei are left out, so a ratio of first steps' rates isn't a film's selectivity. This method's transition states missed our check against measurements: r²SCAN+rVV10 put 18 of 19, mostly of small molecules on silicon and metals, lower against the gas than experiments do, and was off by 0.38 eV on average (76% of their mean size, or 3.7 decades in a rate at 250 °C), and rev-vdW-DF2 by 0.30 eV (59%). A second check judged r²SCAN+rVV10's mean errors by pass marks that we fixed beforehand. Its measurements are mostly of small molecules, and its desorptions mostly of weakly bound ones, near 200 K. The 55 free-energy barriers to desorption from metals were 22% off, mostly too high, which passes, but is no better than guessing one value for all (rev-vdW-DF2 was 30% off, mostly too low, and misses). Without Au and Ag r²SCAN+rVV10's error is 32%, which would miss. The 31 on bare oxides and graphite were 18% off, which passes (rev-vdW-DF2 was 29% off, and misses). The 20 prefactors of desorption were 1.5 decades off, mostly too high, which only just passes, but is no better than guessing one value for all. The 16 free-energy barriers to a first reaction on metals were 26% off, mostly too low, which misses (rev-vdW-DF2 was 26% off, mostly too low, and misses). The 14 free-energy barriers to a layer's decomposition on metals were 51% off, mostly too high, which misses, and is no better than guessing one value for all (rev-vdW-DF2 was 50% off, and misses). The worst was four times too high, in a perfect layer that left its fragments no free site, and 3 more layers gave no value. The 10 chances that a precursor reacts at a collision were 4.2 decades off, too high in 8, which misses, and is no better than guessing one value for all (rev-vdW-DF2 was 4.0 decades off, too high in 8, and misses). About half of those references are our estimates from the dose that saturates a face, whereas the calculation is for its best site. The 12 chances that H₂ or CH₄ reacts at a collision with a metal were 1.6 decades off, too high in 12, which passes (rev-vdW-DF2 was 1.0 decades off, too high in 10, and passes). The 43 full layers' densities were 27% off, which misses. On metals the outcome was right for 42 of 43 molecules that react on heating, and 18 of 27 that leave whole, which misses. Another 5 of its slowest cases hadn't ended. No rate was checked for a precursor of Mo, Ru or Hf, on a native oxide, or for any precursor on a layer. The SiO₂ slab isn't in its lowest form. The values here count from the slab as it was prepared, unless they say otherwise.", "definitions": "Energies are electronic ones, in eV, with no zero-point term. A binding energy, a top and a reaction energy count from the surface and the molecule apart, and are negative where they lie lower. A reaction's top is its highest saddle, or what stands in for one, and its products may lie higher still. Its barrier is that top above the whole molecule's bound state, as it's given. No barrier was searched between that state and the gas or a path's start, so the desorption barrier is taken as the binding's size. A reaction's values are those of the site where its path was followed, and its product may lie lower at another. A table of the fastest reaction's rates takes each method's own fastest at each temperature. But on a layer each reaction's way in from the gas was followed too, and gives the top where it's the harder step. A layer's loss counts from the intact layer, with any co-reactant apart. It's that of one of the better-held molecules, so a weaker one may go sooner, and the last ones later. A method that has no value for it is given r²SCAN+rVV10's in the fates. Those and the uptakes are a freshly dosed layer's, before any co-reactant. A star marks what is bound to the surface, and ·H a molecule or ligand that has taken up a hydrogen.", "rates": {"about": "Rates are by transition-state theory, from each named method's energies on r²SCAN+rVV10's structures, with a value for each temperature. The spread is the range of the methods' logarithms. rev-vdW-DF2 and optB88-vdW are close kin, so their agreement shows little. Gases are ideal, with their translation, rigid rotation, symmetry number and spin. Calculated vibrations are r²SCAN+rVV10's harmonic ones, of the whole molecule and of the surface's light atoms that it engages. A small imaginary one counts as real, and any under 50 cm⁻¹ is raised to that. Vibrations from the clean face are r²SCAN+rVV10's harmonic ones for the same sort of state without the inhibitor, so they leave out any entropy that crowding takes. Estimated vibrations come from a rule of ours, which turns a gas's rigid motions into soft vibrations and is fitted to calculated ones, so their prefactors are only typical ones. On 919 calculated states, most of them outside that fit, it misses the free energy's thermal part by 12% on average (about 13-fold in a rate at 280 °C), and by far more with bulky ligands, so it's shifted to match a like calculated state where there is one. Every site is taken to cover 0.2 nm², to match the calculated one, to ignore its neighbours and to trap each molecule that strikes it while it's empty. Desorption follows from that by detailed balance. “At once” marks a constant over kT/h, about 10¹³ s⁻¹, where this theory fails and no spread is given. A reaction's rate is how fast an unreacted site is converted for good, if that were its only reaction. A product can fall back until its by-product leaves, or until a further step uses it up, which is assumed to take a second. Only the time that a site spends unreacted is counted, so a rate can exceed that step's. A layer's group that leaves as a molecule counts as lost only once it's in the gas. An H atom that splits off an arriving molecule on a metal is assumed not to return. The rate includes the wait for a molecule, so it can't exceed the collisions, and methods that all reach that limit may still differ on the barrier. Tunnelling, other conformers and a weakly bound molecule's free gliding are left out, so the spread isn't the whole error. These are single steps on an ideal face, and not rates of growth.", "celsius": [150, 250, 350], "pressures_Pa": {"precursor": 10, "inhibitor": 100, "co-reactant": 100}}, "surfaces": {"W(110)": {"is": "bare W(110)", "work_function_eV": {"r²SCAN+rVV10": 4.99}}, "SiO₂": {"is": "amorphous SiO₂ with 4.1 OH per nm²", "note": "This is one patch of 1.5 nm² of one glass, whose sites differ from each other and from other patches'. It has strained small rings, and hollows about 5 Å deep.", "slab's_band_edges_from_the_vacuum_eV": {"r²SCAN+rVV10": {"highest_filled": -8.15, "lowest_empty": -1.93}, "HSE06-D3(BJ)": {"highest_filled": -9.09, "lowest_empty": -1.75}}}}, "precursor_on_the_clean_surfaces": {"W(110)": {"cell": "1.13 nm², 64 atoms before the gas, 3×3 k-points and 510 eV", "whole_molecule": {"held_by": "4 bonds between its Hf and the face's W and 3 bonds between its Cl and the face's W", "shortest_distances_Å": {"its Hf to the face's W": 2.76, "its Cl to the face's W": 2.51}, "its_most_stretched_bond": "Hf–Cl, by 10%", "bader_charge_of_the_bound_molecule_e": -0.65, "binding_energy_eV": {"r²SCAN+rVV10": -3.09, "rev-vdW-DF2": -2.74, "optB88-vdW": -2.7, "spread": "0.39 eV (13%)"}, "vibrations": "calculated", "desorption": {"log10_prefactor_per_second_at_250_C": 17.4, "log10_rate_constant_per_second": {"r²SCAN+rVV10": [-18.1, -11.3, -6.7], "rev-vdW-DF2": [-14.0, -8.0, -3.9], "optB88-vdW": [-13.5, -7.6, -3.6], "spread": [4.6, 3.7, 3.1]}}}, "fastest_reaction_by_r²SCAN+rVV10_at_250_C": {"equation": "HfCl₄ → HfCl₃* + Cl*", "doubts": ["Some of these results are doubtful; see the notes after them."], "sort": "scission of its Hf–Cl bond", "lengths_at_its_top_Å": {"Hf–Cl, parting": 3.27}, "bader_charge_of_the_gas's_atoms_at_its_end_e": -1.16, "reaction_energy_eV": {"rev-vdW-DF2": -2.66, "optB88-vdW": -2.48}, "vibrations": "calculated", "log10_prefactor_per_second_at_250_C": 12.2, "notes_on_the_results": {"doubts": ["By r²SCAN+rVV10 at 250 °C its product mostly falls back, so its rate rests on the assumed further step, and would be higher if that is quicker, as when its parts move apart on the metal or one of them desorbs."]}}}, "SiO₂": {"cell": "1.45 nm², 101 atoms before the gas, 1×1 k-points and 540 eV", "whole_molecule": {"held_by": "2 bonds between its Hf and the face's O and 2 hydrogen bonds between its Cl and the face's H", "shortest_distances_Å": {"its Hf to the face's O": 2.32, "its Cl to the face's H": 2.36}, "its_most_stretched_bond": "Hf–Cl, by 6%", "bader_charge_of_the_bound_molecule_e": -0.04, "binding_energy_eV": {"r²SCAN+rVV10": -1.32, "rev-vdW-DF2": -1.03, "optB88-vdW": -1.28, "HSE06-D3(BJ)": -1.36, "ωB97M-V": -1.44, "spread": "0.41 eV (31%)"}, "vibrations": "calculated", "desorption": {"log10_prefactor_per_second_at_250_C": 17.4, "log10_rate_constant_per_second": {"r²SCAN+rVV10": [3.0, 5.7, 7.6], "rev-vdW-DF2": [6.4, 8.5, 9.9], "optB88-vdW": [3.5, 6.2, 8.0], "HSE06-D3(BJ)": [2.5, 5.4, 7.3], "ωB97M-V": [1.6, 4.6, 6.7], "spread": [4.8, 3.9, 3.2]}}}, "fastest_reaction_by_r²SCAN+rVV10_at_250_C": {"equation": "O–H* + HfCl₄ → O–HfCl₃* + HCl", "sort": "exchange of its Cl with the face's O–H", "lengths_at_its_top_Å": {"O–H, parting": 1.39, "H–Cl, forming": 1.43, "Hf–O, forming": 2.1}, "reaction_energy_with_the_by_product_in_the_gas_eV": {"r²SCAN+rVV10": -0.56, "rev-vdW-DF2": -0.43, "optB88-vdW": -0.59, "HSE06-D3(BJ)": -0.66, "ωB97M-V": -0.67, "spread": "0.24 eV (43%)"}, "desorption_barrier_of_the_by_product_eV": {"r²SCAN+rVV10": 0.5, "rev-vdW-DF2": 0.4, "optB88-vdW": 0.49, "HSE06-D3(BJ)": 0.43, "ωB97M-V": 0.49, "spread": "0.10 eV (20%)"}, "vibrations": "calculated", "log10_prefactor_per_second_at_250_C": 12.5}}}, "inhibitor_on_the_clean_surfaces": {"W(110)": {"cell": "1.13 nm², 64 atoms before the gas, 3×3 k-points and 540 eV", "whole_molecule": {"held_by": "1 bond between its C and the face's W and 3 bonds between its O and the face's W", "shortest_distances_Å": {"its C to the face's W": 2.19, "its O to the face's W": 2.11}, "its_most_stretched_bond": "C–O, by 20%", "bader_charge_of_the_bound_molecule_e": -1.08, "binding_energy_eV": {"r²SCAN+rVV10": -2.1, "rev-vdW-DF2": -1.79, "optB88-vdW": -1.78, "spread": "0.32 eV (15%)"}, "vibrations": "calculated", "desorption": {"log10_prefactor_per_second_at_250_C": 18.3, "log10_rate_constant_per_second": {"r²SCAN+rVV10": [-6.1, -1.4, 1.7], "rev-vdW-DF2": [-2.3, 1.7, 4.3], "optB88-vdW": [-2.3, 1.7, 4.3], "spread": [3.8, 3.1, 2.6]}}}, "fastest_reaction_by_r²SCAN+rVV10_at_250_C": {"equation": "HCOOH → CHO₂* + H*, by C–H scission", "sort": "scission of one of its C–H bonds", "lengths_at_its_top_Å": {"C–H, parting": 1.41}, "bader_charge_of_the_gas's_atoms_at_its_end_e": -1.61, "reaction_energy_eV": {"r²SCAN+rVV10": -2.57, "rev-vdW-DF2": -2.16, "optB88-vdW": -2.06, "spread": "0.51 eV (20%)"}, "vibrations": "calculated", "log10_prefactor_per_second_at_250_C": 13.8}, "other_reactions": [{"equation": "HCOOH → O₂CH* + H*, by O–H scission", "r²SCAN+rVV10": {"reaction_energy_eV": -3.17}}]}, "SiO₂": {"cell": "1.45 nm², 101 atoms before the gas, 1×1 k-points and 540 eV", "whole_molecule": {"held_by": "2 hydrogen bonds between its O and the face's H and 1 hydrogen bond between its H and the face's O", "shortest_distances_Å": {"its O to the face's H": 1.73, "its H to the face's O": 1.77}, "bader_charge_of_the_bound_molecule_e": 0.01, "binding_energy_eV": {"r²SCAN+rVV10": -0.91, "rev-vdW-DF2": -0.85, "optB88-vdW": -0.94, "HSE06-D3(BJ)": -0.9, "ωB97M-V": -0.86, "spread": "0.09 eV (10%)"}, "vibrations": "calculated", "desorption": {"log10_prefactor_per_second_at_250_C": 17.3, "log10_rate_constant_per_second": {"r²SCAN+rVV10": [7.7, 9.5, 10.8], "rev-vdW-DF2": [8.5, 10.2, 11.3], "optB88-vdW": [7.4, 9.3, 10.6], "HSE06-D3(BJ)": [7.8, 9.7, 10.9], "ωB97M-V": [8.3, 10.0, 11.2], "spread": [1.1, 0.9, 0.7]}}}, "fastest_reaction_by_r²SCAN+rVV10_at_250_C": {"equation": "OH* + HCOOH → O₂CH* + H₂O", "doubts": ["Some of these results are doubtful; see the notes after them."], "sort": "condensation of its O–H with the face's O–H group", "lengths_at_its_top_Å": {"O–H, parting": 2.95, "Si–O, parting": 2.04, "H–O, forming": 0.96, "Si–O, forming": 1.71}, "reaction_energy_with_the_by_product_in_the_gas_eV": {"r²SCAN+rVV10": 0.1, "rev-vdW-DF2": 0.12, "optB88-vdW": 0.08, "HSE06-D3(BJ)": 0.09, "ωB97M-V": 0.07, "spread": "0.05 eV (50%)"}, "the_same_with_the_product_settled_to_a_lower_form_which_the_rates_do_not_use_eV": {"r²SCAN+rVV10": -0.04, "rev-vdW-DF2": -0.03, "optB88-vdW": -0.08, "HSE06-D3(BJ)": -0.06, "ωB97M-V": -0.05, "spread": "0.05 eV"}, "desorption_barrier_of_the_by_product_eV": {"r²SCAN+rVV10": 0.57, "rev-vdW-DF2": 0.52, "optB88-vdW": 0.57, "HSE06-D3(BJ)": 0.54, "ωB97M-V": 0.49, "spread": "0.08 eV (14%)"}, "vibrations": "calculated and estimated", "log10_prefactor_per_second_at_250_C": 11.9, "notes_on_the_results": {"doubts": ["A stretch of its way has no located saddle, and a higher one may lie there.", "Its top has no imaginary vibration among the atoms that were moved, so it's very flat, or needs more of the face to move."]}}, "other_reactions": [{"equation": "HCOOH → O₂CH* + H*, by O–H scission, opening one of the face's Si–O bonds", "doubts": ["Some of these results are doubtful; see the notes after them."], "r²SCAN+rVV10": {"reaction_energy_eV": -1.07}, "notes_on_the_results": {"doubts": ["A path with a saddle 0.11 eV lower was passed over, for its poorer product or its other stages.", "Its reaction energy is that of a lower form of the product, to which no way was calculated."]}}]}}, "inhibitor_layers": {"W(110)": {"form": "a layer of CHO₂ from HCOOH, held by O–W bonds (HCOOH → CHO₂* + ½ H₂)", "molecules_in_the_cell": 11, "molecules_per_nm2": 7.4, "height_Å": 3.8, "bonds_to_the_face": {"O–W": {"for_each_molecule": 1.9, "mean_Å": 2.08}}, "share_of_the_face_hidden_from_above": 0.95, "widest_opening_from_above_Å": 0.5, "widest_opening_with_one_missing_Å": 2.2, "energy_of_adding_the_first_eV": {"r²SCAN+rVV10": -2.18, "rev-vdW-DF2": -2.01, "optB88-vdW": -2.1, "spread": "0.17 eV (8%)"}, "loss_by_heat": {"equation": "CHO₂* → H* + CO₂", "doubts": ["Some of these results are doubtful; see the notes after them."], "vibrations": "calculated", "notes_on_the_results": {"doubts": ["A stretch of its way has no located saddle, and a higher one may lie there.", "The layer is crowded, in that its weakest molecule gains 0.9 eV less than a lone one in r²SCAN+rVV10. Any one molecule's loss can relieve that, so a fast loss may only thin the layer."]}}, "loss_by_H₂O": {"equation": "CHO₂* + H₂O → HCOOH + OH*", "doubts": ["Some of these results are doubtful; see the notes after them."], "note": "In r²SCAN+rVV10 its top is crossed far faster than this, and the rate is set by the escape of what leaves.", "vibrations": "calculated", "notes_on_the_results": {"doubts": ["The layer is crowded, in that its weakest molecule gains 0.9 eV less than a lone one in r²SCAN+rVV10. Any one molecule's loss can relieve that, so a fast loss may only thin the layer."]}}}, "SiO₂": {"form": "a layer of CHO₂ from HCOOH, held by O–Si bonds, in place of some of the face's OH (HCOOH + OH* → CHO₂* + H₂O)", "molecules_in_the_cell": 6, "molecules_per_nm2": 4.1, "height_Å": 1.2, "bonds_to_the_face": {"O–Si": {"for_each_molecule": 1.0, "mean_Å": 1.65}}, "share_of_the_face_hidden_from_above": 0.53, "widest_opening_from_above_Å": 4.7, "widest_opening_with_one_missing_Å": 4.8, "energy_of_adding_the_first_eV": {"r²SCAN+rVV10": -0.04, "rev-vdW-DF2": -0.04, "optB88-vdW": -0.08, "HSE06-D3(BJ)": -0.06, "ωB97M-V": -0.05, "spread": "0.04 eV"}, "notes_on_the_results": {"doubts": ["At 200 °C, with the inhibitor at 100 Pa and what it gives off at 0.1 Pa, this layer's free energy is about 0.8 eV a cell above that of a layer of 2 molecules, by r²SCAN+rVV10 and a lone molecule's thermal terms. So it would fill only with more of the inhibitor, or less of that gas."]}}}, "precursor_on_a_full_layer": {"W(110)": {"note": "These take the layer as given, though r²SCAN+rVV10 doesn't show it to stay at 350 °C.", "cell": "1.48 nm², with 128 atoms in the slab and its layer, 2×2 k-points and a cutoff of 540 eV", "whole_molecule": {"held_by": "bonding of its Hf to an inhibitor's O", "shortest_distances_Å": {"its Hf to an inhibitor's O": 2.13}, "height_of_its_Hf_above_the_undisturbed_layer's_highest_heavy_atom_Å": 2.1, "bader_charge_of_the_bound_molecule_e": -0.11, "binding_energy_eV": {"r²SCAN+rVV10": -1.64, "rev-vdW-DF2": -1.43, "optB88-vdW": -1.58, "spread": "0.21 eV (13%)"}, "vibrations": "estimated", "desorption": {"log10_prefactor_per_second_at_250_C": 18.3, "log10_rate_constant_per_second": {"r²SCAN+rVV10": [-0.5, 3.1, 5.5], "rev-vdW-DF2": [2.0, 5.1, 7.2], "optB88-vdW": [0.2, 3.7, 6.0], "spread": [2.5, 2.0, 1.7]}}}, "fastest_reaction_by_r²SCAN+rVV10_at_250_C": {"equation": "HfCl₄ → HfCl₃* + Cl*", "doubts": ["Some of these results are doubtful; see the notes after them."], "sort": "scission of its Hf–Cl bond", "lengths_at_its_top_Å": {"Hf–Cl, parting": 2.66}, "reaction_energy_eV": {"r²SCAN+rVV10": -1.1, "rev-vdW-DF2": -0.83, "optB88-vdW": -1.0, "spread": "0.27 eV (25%)"}, "vibrations": "from the clean face and estimated", "log10_prefactor_per_second_at_250_C": 13.1, "notes_on_the_results": {"doubts": ["By r²SCAN+rVV10 at 250 °C its product mostly falls back, so its rate rests on the assumed further step, and would be higher if that is quicker.", "The search moved inhibitors by up to 2.8 Å across the face, and the energies include that. No barrier to those moves was calculated, so the layer may block more than this shows."]}}}, "SiO₂": {"cell": "1.45 nm², with 113 atoms in the slab and its layer, 1×1 k-points and a cutoff of 540 eV", "not_searched": ["The layer leaves no site for exchange of its Cl with the face's O–H."], "whole_molecule": {"held_by": "bonding of its Hf to an inhibitor's O", "shortest_distances_Å": {"its Hf to an inhibitor's O": 2.33}, "height_of_its_Hf_above_the_undisturbed_layer's_highest_heavy_atom_Å": -0.1, "bader_charge_of_the_bound_molecule_e": -0.05, "binding_energy_eV": {"r²SCAN+rVV10": -1.29, "rev-vdW-DF2": -1.01, "optB88-vdW": -1.27, "HSE06-D3(BJ)": -1.29, "ωB97M-V": -1.39, "spread": "0.38 eV (29%)"}, "vibrations": "estimated", "desorption": {"log10_prefactor_per_second_at_250_C": 18.0, "log10_rate_constant_per_second": {"r²SCAN+rVV10": [2.5, 5.5, 7.5], "rev-vdW-DF2": [5.9, 8.2, 9.7], "optB88-vdW": [2.8, 5.7, 7.7], "HSE06-D3(BJ)": [2.6, 5.5, 7.5], "ωB97M-V": [1.4, 4.6, 6.7], "spread": [4.5, 3.6, 3.0]}}}}}, "precursor_on_a_layer_with_one_molecule_missing": {"W(110)": {"note": "These take the layer as given, though r²SCAN+rVV10 doesn't show it to stay at 350 °C.", "cell": "1.48 nm², with 124 atoms in the slab and its layer, 2×2 k-points and a cutoff of 540 eV", "not_searched": ["No further reaction was searched, since in the learned potential the precursor reacts freely with the face itself."], "whole_molecule": {"held_by": "bonding of its Hf to an inhibitor's O and bonding of its Cl to the face's W", "shortest_distances_Å": {"its Hf to an inhibitor's O": 2.25, "its Cl to the face's W": 2.47}, "height_of_its_Hf_above_the_undisturbed_layer's_highest_heavy_atom_Å": 1.2, "bader_charge_of_the_bound_molecule_e": -0.03, "binding_energy_eV": {"r²SCAN+rVV10": -1.96, "rev-vdW-DF2": -1.55, "optB88-vdW": -1.75, "spread": "0.41 eV (21%)"}, "vibrations": "estimated", "desorption": {"log10_prefactor_per_second_at_250_C": 18.3, "log10_rate_constant_per_second": {"r²SCAN+rVV10": [-4.3, 0.0, 2.9], "rev-vdW-DF2": [0.6, 4.0, 6.3], "optB88-vdW": [-1.8, 2.0, 4.6], "spread": [4.9, 4.0, 3.4]}}}, "fastest_reaction_by_r²SCAN+rVV10_at_250_C": {"equation": "HfCl₄ → HfCl₃* + Cl*", "doubts": ["Some of these results are doubtful; see the notes after them."], "sort": "scission of its Hf–Cl bond", "lengths_at_its_top_Å": {"Hf–Cl, parting": 2.94}, "reaction_energy_eV": {"r²SCAN+rVV10": -0.94, "rev-vdW-DF2": -0.58, "optB88-vdW": -0.77, "spread": "0.36 eV (38%)"}, "vibrations": "from the clean face and estimated", "log10_prefactor_per_second_at_250_C": 13.1, "notes_on_the_results": {"doubts": ["By r²SCAN+rVV10 at 250 °C its product mostly falls back, so its rate rests on the assumed further step, and would be higher if that is quicker, as when its parts move apart on the metal or one of them desorbs."]}}}, "SiO₂": {"cell": "1.45 nm², with 111 atoms in the slab and its layer, 1×1 k-points and a cutoff of 540 eV", "whole_molecule": {"held_by": "bonding of its Hf to an inhibitor's O and hydrogen bonding of its Cl to the face's H", "shortest_distances_Å": {"its Cl to the face's H": 2.12, "its Hf to an inhibitor's O": 2.24}, "height_of_its_Hf_above_the_undisturbed_layer's_highest_heavy_atom_Å": 1.2, "bader_charge_of_the_bound_molecule_e": -0.04, "binding_energy_eV": {"r²SCAN+rVV10": -1.19, "rev-vdW-DF2": -0.89, "optB88-vdW": -1.05, "HSE06-D3(BJ)": -1.07, "ωB97M-V": -1.25, "spread": "0.36 eV (30%)"}, "vibrations": "estimated", "desorption": {"log10_prefactor_per_second_at_250_C": 17.8, "log10_rate_constant_per_second": {"r²SCAN+rVV10": [3.6, 6.3, 8.1], "rev-vdW-DF2": [7.1, 9.2, 10.5], "optB88-vdW": [5.2, 7.7, 9.3], "HSE06-D3(BJ)": [4.9, 7.4, 9.1], "ωB97M-V": [2.9, 5.7, 7.6], "spread": [4.2, 3.5, 2.9]}}}, "fastest_reaction_by_r²SCAN+rVV10_at_250_C": {"equation": "O–H* + HfCl₄ → O–HfCl₃* + HCl", "sort": "exchange of its Cl with the face's O–H", "lengths_at_its_top_Å": {"O–H, parting": 1.46, "H–Cl, forming": 1.41, "Hf–O, forming": 2.15}, "reaction_energy_with_the_by_product_in_the_gas_eV": {"r²SCAN+rVV10": -0.48, "rev-vdW-DF2": -0.21, "optB88-vdW": -0.4, "HSE06-D3(BJ)": -0.34, "ωB97M-V": -0.61, "spread": "0.40 eV (83%)"}, "desorption_barrier_of_the_by_product_eV": {"r²SCAN+rVV10": 0.45, "rev-vdW-DF2": 0.36, "optB88-vdW": 0.42, "HSE06-D3(BJ)": 0.38, "ωB97M-V": 0.39, "spread": "0.09 eV (20%)"}, "vibrations": "calculated and from the clean face and estimated", "log10_prefactor_per_second_at_250_C": 13.1}, "other_reactions": [{"equation": "[CHO₂]* + HfCl₄ → Cl* + [CHO₂]HfCl₃, where the inhibitor's group is in square brackets", "doubts": ["Some of these results are doubtful; see the notes after them."], "r²SCAN+rVV10": {"reaction_energy_with_the_by_product_in_the_gas_eV": 0.17}, "notes_on_the_results": {"doubts": ["Its saddle is so flat that the precursor's and the reacting atoms' vibrations show no unstable mode, so it may be only a shoulder."]}}]}}, "comparison": {"about": "These are calculated steps on ideal slabs, and no forecast of whether or where a film grows, even where the methods agree. A rule that we built on such steps called 22 of 50 published cases of selective deposition rightly (44%), where always saying “no selectivity” gets 25. What follows comes from the same states as the rates above. The precursor's uptake is how often an empty site gains it for at least a second. Where the bound molecule stays that long, every collision is assumed to count, less any that a calculated saddle before that state turns back. Otherwise it's the collisions times the chance of its likeliest reaction that leaves its central atom there. It has a range where a product can fall back or carry that atom off, or where the whole molecule, if it ignored its neighbours, would fill most sites but leaves within a second, as the further step that uses that state up takes a second or no time. Where r²SCAN+rVV10 has a by-product leave within that second, its calculated exit is the further step, and gives no range. By our own criterion the inhibitor stays where a lone molecule takes the layer's form within 100 s at 100 Pa, and then can't return to the gas within a second. A form that loses an H to a metal, or an acidic one to a bare metallic nitride's N or a metal's adsorbed O (whose hop to the metal is assumed), stays instead unless it's over 0.2 eV uphill in free energy, with that H adsorbed or gone as H₂ at 0.1 Pa, and always where we lack the H's energy. The layer is then taken to be complete, unless heat removes one of its molecules, or takes one over the top of a scission on a metal (other than a β hydrogen's), within a second, which may only thin it, and the precursor then has no rate. Nor has it where a form that wouldn't last crosses such a top, or loses one of two fragments other than H, sooner than it returns to the gas. Otherwise, where no form stays the surface is taken to be clean, though a few molecules may still break there, and where only another form does, whose layer wasn't calculated, the precursor has no rate. A layer is full by our own cut-off on what a further molecule gains, and a missing molecule's site is as it was before the inhibitor came. Further bonds, cross-links and reactions of a molecule's leftover ligands are left out, and only a few sorts of loss were searched. A form that has given off a by-product is assumed not to return, though on a hydroxylated oxide it might, by taking a neighbouring OH's proton.", "the_inhibitor's_fate": {"W(110)": {"rev-vdW-DF2": ["stays", "thins or decomposes", "thins or decomposes"], "optB88-vdW": ["stays", "stays", "thins or decomposes"]}, "SiO₂": {"note": "These leave out its decomposition, which has no calculated rate.", "r²SCAN+rVV10": ["stays but may not fill its layer", "stays but may not fill its layer", "stays but may not fill its layer"], "rev-vdW-DF2": ["stays but may not fill its layer", "stays but may not fill its layer", "stays but may not fill its layer"], "optB88-vdW": ["stays but may not fill its layer", "stays but may not fill its layer", "stays but may not fill its layer"], "HSE06-D3(BJ)": ["stays but may not fill its layer", "stays but may not fill its layer", "stays but may not fill its layer"], "ωB97M-V": ["stays but may not fill its layer", "stays but may not fill its layer", "stays but may not fill its layer"]}}, "log10_of_the_precursor's_uptake_on_W(110)_over_that_on_SiO₂": {"without the inhibitor": {"r²SCAN+rVV10": [0.0, 0.0, 0.0], "rev-vdW-DF2": [0.1, 0.4, 1.0], "optB88-vdW": [0.0, 0.0, 0.1], "spread": [0.1, 0.4, 1.0]}}, "at_250_C": {"without the inhibitor": "By r²SCAN+rVV10, on W(110) the precursor binds by 3.1 eV and stays, and is assumed to be taken up at every collision, which is an upper limit, as any barrier on its way in is left out. On SiO₂ the precursor is taken up by reacting (O–H* + HfCl₄ → O–HfCl₃* + HCl), at about 10^4 s⁻¹. Its calculated uptake is within tenfold on the two by all 3 methods. It's over 1 s⁻¹ on both by all 3 methods."}}}